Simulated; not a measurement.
{"formula": "HfZrPd4Al2", "space_group": "P-6m2", "property": "Bader charges", "method": {"name": "r²SCAN, with Bader's analysis of the density", "program": "our DFT code", "known_error": "In our tests on over 100 crystals, our DFT code's and VASP's mean charges of an element differed by 0.01 e in the median, and by about 0.3 e at most, in perchlorates, where our DFT code's match a calculation with all the electrons."}, "notes": ["A Bader charge is not an oxidation state: in a salt it's usually smaller, and in an alloy it also counts how the atoms share the space.", "Our own script averages the atoms' charges, and gives any maximum of the density on a bond between two like atoms of a non-metal or metalloid to those atoms.", "Electrons between the atoms, as in an electride, count as an atom's unless the density has a maximum there.", "The values leave out spin–orbit coupling."], "values": {"mean_charges_e": {"Hf": 1.82, "Zr": 1.78, "Pd": -1.72, "Al": 1.64}, "mean_basin_volumes_Å3": {"Hf": 14.0, "Zr": 14.0, "Pd": 22.7, "Al": 8.3}}, "structure": {"cell": {"a": 4.275, "c": 8.565}, "sites": [["Hf", "1a", 0, 0, 0], ["Zr", "1d", "1/3", "2/3", 0.5], ["Pd", "2g", 0, 0, 0.3344], ["Pd", "2h", "1/3", "2/3", 0.163], ["Al", "2i", "2/3", "1/3", 0.2486]], "relaxed_in": "r²SCAN", "starting_structure": "a calculated one from the Open Quantum Materials Database"}, "ground_state": {"method": "r²SCAN", "program": "our DFT code", "energy_above_hull_meV_per_atom": 0, "magnetic_order": "none"}, "run_times": {"this_property": ["Our DFT code, r²SCAN single point with Bader charges (8 atoms, 864 k-points): 35 s on 4 vCPUs (AMD EPYC)."]}}